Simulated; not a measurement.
{"formula": "LaAlO3", "space_group": "R-3c", "property": "point defect", "of": {"defect": "N on O's site"}, "method": {"name": "r²SCAN supercell at one k-point, searched from several starting structures in PBEsol, relaxed in VASP, given its energies by single points in our DFT code, corrected for its size, and set against HSE06's band edges, with VASP's changes of energy in a larger supercell of 200 atoms", "program": "VASP 6.6.1 for the supercells' structures, with our DFT code for their energies, our DFT code for the band edges and the permittivity, and pydefect 0.10.1 for the correction", "known_error": "Twenty-four acceptors' levels were 0.26 eV from measured ones on average, and mostly too deep; formation energies were 0.5 eV off for Schottky and Frenkel pairs, nearly all in halides, and a like calculation of neutral oxygen vacancies was 0.8 eV off; those tests had no larger supercell, with which 21 acceptors' error fell from 0.22 to 0.16 eV. All those tests but the oxygen vacancies' had VASP's energies for the supercells, and not our DFT code's. The cells weren't relaxed again in our DFT code, which would usually change the energies only slightly. A capture's relaxation and emission peak are more sensitive to that."}, "notes": ["Charges from +3 to −1 were calculated, in a supercell of 80 atoms whose images lie 10.7 Å apart. There, at one mean-value k-point, away from Γ, VASP relaxed 31 defect structures with PBEsol, and then, with r²SCAN, the best at each charge that the defect held. A relaxation stops, often at its first step in the second functional, once it is predicted to gain under 4 meV more in the first or 8 meV in the second, and that gain is counted. One that runs out of steps may have up to 50 meV left. The size correction (after Kumagai and Oba) uses a static permittivity of 26 to 29 by axis.", "The remaining notes are on the crystal's structure and ground state.", "The gap in r²SCAN is typically 20 to 30% too narrow, by our tests."], "caution": "Some of these results are doubtful; see the notes after them.", "values": {"host_band_gap_eV": 5.31, "stable_charges": [3, 2, 1, 0, -1], "further_charges_may_be_stable": true, "transition_levels": [{"charges": "+3/+2", "above_valence_band_eV": 1.09, "below_conduction_band_eV": 4.22}, {"charges": "+2/+1", "above_valence_band_eV": 1.09, "below_conduction_band_eV": 4.22}, {"charges": "+1/0", "above_valence_band_eV": 1.41, "below_conduction_band_eV": 3.9}, {"charges": "0/-1", "above_valence_band_eV": 2.04, "below_conduction_band_eV": 3.27}], "formation_energy_with_fermi_level_at_valence_band_top_eV": {"+3": -1.39, "+2": -0.3, "+1": 0.79, "0": 2.2, "-1": 4.24}, "formation_energy_with_fermi_level_in_mid_gap_eV": 1.59, "growth_for_these_energies": {"favours_the_defect": "most", "chemical_potentials_from_elements_at_0_K_eV": {"N": -1.03, "O": -4.43}, "in_equilibrium_with": ["N₂ gas at 1000 K and 1 bar", "solid AlN from the Materials Project", "solid La₂O₃ from the Materials Project"]}, "unpaired_electrons": {"+3": 0, "+2": 1, "+1": 2, "0": 1, "-1": 0}, "capture_of_a_carrier": {"charge_before": 0, "captures": "electron", "zero_phonon_line_eV": 3.27, "relaxation_energy_eV": 0.99, "mean_phonon_energy_meV": 62, "huang_rhys_factor": 16.0, "classical_barrier_to_nonradiative_capture_eV": 1.32, "emission_peak_if_radiative_eV": 2.28, "emission_width_at_300_K_eV": 0.64}}, "structure": {"cell": {"a": 5.368, "c": 13.11}, "sites": [["La", "6a", 0, 0, 0.25], ["Al", "6b", 0, 0, 0], ["O", "18e", 0.4704, 0, 0.25]], "relaxed_in": "r²SCAN", "starting_structure": "a measured one from the Crystallography Open Database"}, "ground_state": {"method": "r²SCAN", "program": "our DFT code", "energy_above_hull_meV_per_atom": 0, "magnetic_order": "none"}, "notes_on_the_results": {"notes": ["Aligned by the mean electrostatic potential, HSE06's valence-band top lies 0.78 eV below r²SCAN's, and its conduction-band bottom 0.15 eV above r²SCAN's, whose gap is 4.38 eV with the supercell's settings. Unless it is said below, a deep level stays put while those edges move, so its depth changes by that edge's shift.", "The formation energies and levels are from single points in our DFT code with r²SCAN, at the same k-point, on the structures that VASP relaxed: the perfect cell's and the defect's at charges of +3, +2, +1, 0 and −1. The elements' energies are our DFT code's too, as the chemical potentials are. The structures, the spins, the orbitals that decide which states count, the changes in the larger supercell and the relaxation that follows a capture are VASP's. So are r²SCAN's own gap and band edges above.", "With r²SCAN, VASP also relaxed the states that are stable or nearly so in a larger supercell, of 200 atoms whose images lie 14.2 Å apart, and corrected them likewise. That changed their energies by −0.14 eV at +3, 0.00 eV at +2, +0.01 eV at +1, −0.01 eV at 0 and −0.06 eV at −1. The results include those changes, while the structures, the relaxation that follows a capture and any other state's energy are the first cell's. Counting from the valence-band top, the first cell alone gave (+3/+2) at 0.94 eV; (+2/+1) at 1.09 eV; (+1/0) at 1.43 eV; (0/−1) at 2.09 eV. A still larger cell might move (+3/+2) by up to as much again, either way.", "At a charge of −1, it has 2 Al at 1.90 Å and 4 La at 2.46 to 2.76 Å, where O had 2 Al at 1.90 Å and 4 La at 2.53 to 2.84 Å. At a charge of 0, with one unpaired electron and 67% of the atoms' spin on one N, it has 2 Al at 1.94 Å and 4 La at 2.55 to 2.85 Å, where O had 2 Al at 1.90 Å and 4 La at 2.53 to 2.84 Å. At a charge of +1, with two unpaired electrons and 61% of the atoms' spin on one N, it has 2 Al at 1.97 Å and 4 La at 2.68 to 2.85 Å, where O had 2 Al at 1.90 Å and 4 La at 2.53 to 2.84 Å. At a charge of +2, with one unpaired electron and 59% of the atoms' spin on one N, it has 1 O at 1.42 Å, 2 Al at 1.98 to 2.05 Å and 2 La at 2.81 Å, where O had 2 Al at 1.90 Å and 3 La at 2.53 to 2.68 Å (of which 1 La is now 2.76 Å away), and one O atom has moved 1.1 Å towards the defect's site. At a charge of +3, it has 2 O at 1.45 to 1.51 Å, 1 Al at 1.83 Å and 2 La at 2.41 to 2.68 Å, where O had 2 Al at 1.90 Å and 3 La at 2.53 to 2.68 Å (of which 1 La is now 3.58 Å away and 1 Al is now 3.27 Å away), and lies 1.4 Å off the site, and one O atom has moved 0.7 Å towards the defect's site.", "At a charge of 0 the defect can capture an electron from the conduction-band bottom, which frees 3.27 eV. The atoms then move, by 2.5 amu^½ Å in mass-weighted distance, and give 0.99 eV to phonons, so the emission peaks at 2.28 eV. Of that relaxation, 0.40 eV is the correction for the cell's size, mostly for the ions' polarisation beyond it. The motion and its forces are only those within the cell. By the forces that set off that motion, the phonons' mean energy is 62 meV, and so the Huang–Rhys factor is 16. That makes the band 0.58 eV wide at half its height in the cold, and 0.64 eV at 300 K. The two states' parabolas cross 1.3 eV up, which is the classical barrier to capture without light. Any error in HSE06's gap passes into these energies. Stiff modes rule the phonons' mean energy, so the Huang–Rhys factor is a lower bound. In our tests in GaN, this method's emission peaks were 0.15 to 0.9 eV too low.", "At a charge of +1 at least one starting structure didn't settle, or rearranged the whole cell, and is left out. Much of the conduction-band bottom lies on La, whose 4f levels r²SCAN misplaces, so the defect's levels are less sure than usual.", "N₂ and O₂ are taken as no richer than at 1000 K and 1 bar, and all else is at 0 K. With the Fermi level less than 0.46 eV above the valence-band top, or less than 1.07 eV below the conduction-band bottom, its energy is below zero, so it would form until it had pushed the Fermi level back.", "The charge +2 is stable by only 0.01 eV, which is within this method's error, so it may not be stable at all. No charge more positive than +3 was calculated, though it may reach one, so a level may be missing, and the formation energy too high. Each charge's spin was chosen at a k-point that splits degenerate levels, and in PBEsol unless another came close there, so a higher one may be the true one. Only the nearest neighbours are listed, so longer bonds may be left out. HSE06 often makes so wide a gap too narrow, by a few tenths of an eV or, in the widest, by over 2 eV, so levels may lie further from one edge or both than is given, and one just inside the true gap may be missed. The edges' error also passes into the formation energies of charged states, and of those with a shallow or localised carrier."]}, "run_times": {"this_property": ["Our DFT code, r²SCAN single point, 7 runs: from 4 s (10 atoms, 108 k-points) to 45 s (80 atoms, 1 k-point, spin-polarised) on 4 vCPUs, summing to 3.2 min.", "Our DFT code, HSE06 single point with band energies (10 atoms, 4×4×4 k-mesh, bands at 1 k-point): 13 s on 16 vCPUs (AMD EPYC).", "Our DFT code, r²SCAN single point with band energies (10 atoms, 6×6×6 k-mesh, bands at 4 k-points): 5 s on 4 vCPUs (AMD EPYC).", "Our DFT code, r²SCAN DFPT Γ-point phonons, permittivity and Born charges with their ground state (10 atoms, 108 k-points, further k-points of its own for the field's response): 20 s on 16 vCPUs (Intel Xeon).", "pydefect, finite-size charge corrections, 39 runs: 1 to 4 s each on 4 vCPUs, summing to 1.7 min.", "Its runs, timed or not, include those on the perfect crystal, and any on an element, but not those behind its hull of competing phases."]}}